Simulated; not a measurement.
{"formula": "SrCaMgAsP", "space_group": "Cmc2_1", "property": "relaxed structure and formation energy", "method": {"name": "r²SCAN+rVV10", "program": "dft", "known_error": "On compounds with a large volume per atom in our tests, it missed measured formation enthalpies by 0.06 eV per atom and volumes by 1.7% on average. Its competing phases and elements may have used any of our builds. Put on one zero, their energies agreed within 0.13 meV per atom in nine of ten, but about one magnetic run in fifty ended in another state."}, "notes": ["A learned potential took the relaxation's first steps, and DFT finished it. No distortion of lower symmetry was looked for, except any that an order of spins or orbitals brings, so the crystal may be unstable against one.", "The hull is built from a list of measured and predicted phases of these elements, in the same method. Most of those were relaxed by a learned potential and then loosely by DFT, which in a few left the potential's cell as it was.", "Our list of phases has no other structure of this formula, so none was compared.", "The gap in r²SCAN+rVV10 is typically 20 to 30% too narrow, by our tests."], "values": {"formation_energy_eV_per_atom": -1.288, "energy_above_hull_meV_per_atom": 1, "cohesive_energy_eV_per_atom": 3.8, "band_gap_eV": 1.28, "gap_is_direct": false, "least_direct_gap_eV": 1.58, "density_g_per_cm3": 3.39, "volume_Å3_per_atom": 25.29, "magnetic_order": "none", "dimensions_of_bonding": 3, "is_polar": true, "nearest_neighbours_Å": {"Mg–As": 2.6, "Mg–P": 2.64, "Ca–As": 2.93, "Sr–As": 3.14}, "neighbours": {"Sr": "4 As (2 at 3.14, 1 at 3.25 and 1 at 3.72 Å), 2 P at 3.22 Å, 1 Ca at 3.53 Å and 3 Mg (1 at 3.65 and 2 at 3.74 Å) [SrAs₄P₂ octahedron, uneven bonds, angles 84 to 100°]", "Ca": "1 As at 2.93 Å and 4 P (2 at 2.95 and 2 at 2.99 Å) [CaAsP₄ square pyramid; 1 more As at 3.78 Å]", "Mg": "2 As at 2.60 Å and 2 P at 2.64 and 2.70 Å [MgAs₂P₂ tetrahedron, angles 95 to 113°]", "As": "2 Mg at 2.60 Å (112° apart), 1 Ca at 2.93 Å and 4 Sr (2 at 3.14, 1 at 3.25 and 1 at 3.72 Å)", "P": "2 Mg at 2.64 and 2.70 Å, 4 Ca (2 at 2.95 and 2 at 2.99 Å) and 2 Sr at 3.22 Å"}, "shortest_distances_of_other_pairs_Å": {"Ca–Mg": 3.18, "Ca–Ca": 3.57}, "lowest_mixture_of_other_formulas": [{"formula": "SrCaMgAs2", "space_group": "Cmc2_1", "share_of_atoms": 0.5, "formation_energy_eV_per_atom": -1.303, "structure_is_by_analogy": true}, {"formula": "SrCaMgP2", "space_group": "Cmc2_1", "share_of_atoms": 0.5, "formation_energy_eV_per_atom": -1.274, "structure_is_from": "OQMD"}], "energy_above_that_mixture_meV_per_atom": 1}, "structure": {"cell": {"a": 4.328, "b": 16.911, "c": 6.91}, "sites": [["Sr", "4a", 0, 0.1967, 0], ["Ca", "4a", 0, 0.0266, 0.2957], ["Mg", "4a", 0, 0.4052, 0.1354], ["As", "4a", 0, 0.1697, 0.5337], ["P", "4a", 0, 0.4443, 0.5052]], "relaxed_in": "r²SCAN+rVV10", "before_relaxation": {"source": "a calculated one from the Open Quantum Materials Database", "space_group": "Cmc2_1", "cell": {"a": 4.345, "b": 16.997, "c": 6.993}, "sites": [["Sr", "4a", 0, 0.1966, 0], ["Ca", "4a", 0, 0.0272, 0.3035], ["Mg", "4a", 0, 0.4059, 0.1433], ["As", "4a", 0, 0.1699, 0.541], ["P", "4a", 0, 0.4444, 0.5118]]}}, "notes_on_the_results": {"notes": ["Through its 4 As and 2 P, Sr shares a face with 1 Ca, edges with 6 Sr, 1 Ca and 3 Mg, and corners with 2 Sr (Sr–As–Sr 165°), 7 Ca and 6 Mg. Through its 1 As and 4 P, Ca shares a face with 1 Sr, edges with 1 Sr, 4 Ca and 4 Mg, and corners with 7 Sr, 4 Ca (Ca–P–Ca 141°) and 2 Mg. Through its 2 As and 2 P, Mg shares edges with 3 Sr and 4 Ca, and corners with 6 Sr, 2 Ca and 4 Mg (Mg–As/P–Mg 112 to 124°).", "The formation energy is relative to fcc Sr (ferromagnetic in r²SCAN+rVV10, unlike the real metal; the moments lower that metal by about 8 meV per Sr atom), fcc Ca, hcp Mg, grey As and black P (measured enthalpies usually start from red P or else from white P, which lies higher).", "No moments survive from a start with parallel spins.", "The band gap is indirect, from Γ to the zone-boundary point k = (0, 1, 0). The least direct gap lies at a point near k = (0, 0.56, 0). Here k is in the reciprocal axes of the conventional cell."]}, "run_times": {"relaxation_and_ground_state": ["The learned potential PET-MAD, first guess at the structure, which DFT may not use (10 atoms): 12 s on 4 vCPUs (Intel Xeon).", "r²SCAN+rVV10 single point, 2 runs (10 atoms): 21 s (162 k-points) and 23 s (48 k-points, spin-polarised) on 4 vCPUs (AMD EPYC).", "r²SCAN+rVV10 relaxation (10 atoms, 48 k-points, 5 steps): 30 s on 4 vCPUs (AMD EPYC).", "r²SCAN+rVV10 single point with band energies (10 atoms, 48 k-points, bands at 63 k-points): 12 s on 16 vCPUs (AMD EPYC).", "r²SCAN+rVV10 single point with band energies, 2 runs (10 atoms, 48 k-points): 13 s (bands at 8 k-points) and 16 s (bands at 16 k-points) on 4 vCPUs (AMD EPYC).", "Together these used 11 vCPU-minutes."]}}